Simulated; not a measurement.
{"formula": "CaV4O10", "space_group": "Pmm2", "property": "relaxed structure and formation energy", "method": {"name": "r²SCAN", "program": "dft", "known_error": "On oxides and halides in our tests, it missed measured formation enthalpies by 0.07 eV per atom and volumes by 1% on average. Its competing phases and elements may have used any of our builds. Put on one zero, their energies agreed within 0.13 meV per atom in nine of ten, but about one magnetic run in fifty ended in another state."}, "notes": ["A learned potential took the relaxation's first steps, and DFT finished it. No distortion of lower symmetry was looked for, except any that an order of spins or orbitals brings, so the crystal may be unstable against one.", "The hull is built from a list of measured and predicted phases of these elements, in the same method. Most of those were relaxed by a learned potential and then loosely by DFT, which in a few left the potential's cell as it was.", "In our tests the cohesive energies of 22 transition metals missed by 0.4 eV per atom on average, and a compound carries its elements' errors in proportion.", "The states at the Fermi level are averaged over about 0.1 eV.", "A label such as V1 counts that element's sites, in the structure's order.", "The formation energy is relative to fcc Ca, bcc V and O₂ molecules.", "Without a U, r²SCAN can turn an insulating oxide or halide with moments into a metal.", "r²SCAN can give a metal moments that are too large, or that the real one lacks, and can choose the wrong order."], "caution": "Some of these results are doubtful; see the notes after them.", "structure": {"cell": {"a": 3.585, "b": 11.292, "c": 4.75}, "sites": [["Ca", "1a", 0, 0, 0], ["V", "2g", 0, 0.3487, 0.2234], ["V", "2h", 0.5, 0.1552, 0.4615], ["O", "1b", 0, 0.5, 0.3187], ["O", "1c", 0.5, 0, 0.3141], ["O", "2g", 0, 0.1726, 0.3316], ["O", "2g", 0, 0.3469, 0.8915], ["O", "2h", 0.5, 0.1274, 0.801], ["O", "2h", 0.5, 0.3192, 0.3416]], "relaxed_in": "r²SCAN", "before_relaxation": {"source": "a calculated one from the Alexandria database", "space_group": "Pmm2", "cell": {"a": 3.63, "b": 11.484, "c": 5.017}, "sites": [["Ca", "1a", 0, 0, 0], ["V", "2g", 0, 0.3495, 0.2377], ["V", "2h", 0.5, 0.1536, 0.4604], ["O", "1b", 0, 0.5, 0.3436], ["O", "1c", 0.5, 0, 0.2985], ["O", "2g", 0, 0.1765, 0.3217], ["O", "2g", 0, 0.3531, 0.9171], ["O", "2h", 0.5, 0.1238, 0.7897], ["O", "2h", 0.5, 0.3212, 0.347]]}}, "values": {"formation_energy_eV_per_atom": -2.706, "energy_above_hull_meV_per_atom": 41, "cohesive_energy_eV_per_atom": 5.98, "band_gap_eV": 0.0, "states_at_fermi_level_per_eV_per_atom": 0.29, "unenhanced_sommerfeld_coefficient_mJ_per_K2_per_mol_of_atoms": 0.69, "density_g_per_cm3": 3.49, "volume_Å3_per_atom": 12.82, "magnetic_order": "antiferromagnetic", "kind_of_order_is_decided_in_this_method": false, "net_moment_μB_per_formula_unit": 0.0, "dimensions_of_bonding": 3, "is_polar": true, "nearest_neighbours_Å": {"V–O": 1.58, "Ca–O": 2.33}, "neighbours": {"Ca": "8 O (2 at 2.33, 4 at 2.49 and 2 at 2.51 Å)", "V1 and V2": "5 O (1 at 1.58 to 1.64 and 4 at 1.77 to 2.05 Å) [VO₅ square pyramid]", "O1": "2 V at 1.77 Å (150° apart)", "O2": "2 V at 1.89 Å (136° apart) and 2 Ca at 2.33 Å", "O3": "3 V (2 at 1.91 and 1 at 2.05 Å) and 1 Ca at 2.51 Å", "O4": "1 V at 1.58 Å", "O5": "1 V at 1.64 Å and 2 Ca at 2.49 Å", "O6": "3 V (2 at 1.91 and 1 at 1.94 Å)"}, "shortest_distances_of_other_pairs_Å": {"V–V": 3.04, "Ca–V": 3.33, "Ca–Ca": 3.59}, "lowest_mixture_of_other_formulas": [{"formula": "V6O13", "space_group": "C2/m", "share_of_atoms": 0.633, "formation_energy_eV_per_atom": -2.591, "structure_is_from": "the Materials Project"}, {"formula": "Ca2V2O7", "space_group": "P-1", "share_of_atoms": 0.367, "formation_energy_eV_per_atom": -3.016, "structure_is_from": "the Materials Project"}], "energy_above_that_mixture_meV_per_atom": 41}, "notes_on_the_results": {"notes": ["Through its 8 O, Ca shares faces with 2 Ca, edges with 4 V, and corners with 6 V. Through its 5 O, V1 shares edges with 2 V, and corners with 1 Ca and 3 V (V–O–V 140 to 150°). Through its 5 O, V2 shares edges with 2 Ca and 2 V, and corners with 2 Ca and 3 V (V–O–V 136 to 140°).", "Learned potentials relaxed some other structures of this formula and put them higher, and DFT didn't calculate them, so one may still be lower.", "The magnetic order is undecided, since the lowest states are too close to rank with confidence.", "Its Fermi level lies about 0.7 eV above a gap of about 1.7 eV, with 4 electrons between them for every 30 atoms, and about 0.2 eV below a gap of about 0.4 eV, with 2 holes between them for every 30 atoms."]}, "run_times": {"relaxation_and_ground_state": ["The learned potential PET-OMat, first guess at the structure, which DFT may not use (15 atoms): 12 s on 4 vCPUs (AMD EPYC).", "r²SCAN single point, 6 runs (15 atoms): from 14 s (140 k-points, spin-polarised, light settings) to 33 s (168 k-points, spin-polarised, light settings) on 4 vCPUs (AMD EPYC), summing to 2.0 min.", "r²SCAN single point, 25 runs (spin-polarised): from 10 s (15 atoms, 180 k-points, light settings) to 1.8 min (30 atoms, 288 k-points) on 16 vCPUs (AMD EPYC), summing to 11 min.", "r²SCAN relaxation, 5 runs (spin-polarised): from 34 s (15 atoms, 216 k-points, 5 steps) to 3.3 min (30 atoms, 288 k-points, 7 steps) on 16 vCPUs (AMD EPYC), summing to 8.4 min.", "r²SCAN single point, 6 runs (30 atoms, spin-polarised, light settings): from 29 s to 40 s (both of those: 84 k-points) on 16 vCPUs (AMD EPYC), summing to 3.3 min.", "r²SCAN relaxation (30 atoms, 96 k-points, spin-polarised, 7 steps): 3.6 min on 16 vCPUs (AMD EPYC).", "r²SCAN single point with band energies (30 atoms, 288 k-points, bands at 133 k-points, spin-polarised): 2.5 min on 16 vCPUs (AMD EPYC).", "Together these used 7.9 vCPU-hours."]}}